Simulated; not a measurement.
{"formula": "C12H8Br2MnN4", "space_group": "Pnnm", "property": "surface energy and band edges", "of": {"face": "(0 1 0)", "termination": "N, with CH at 0.85 Å beneath it as cut"}, "method": {"name": "r²SCAN+rVV10 on a slab", "program": "dft"}, "notes": ["The cut breaks no bond between nearest neighbours.", "The slab is bare and stoichiometric. A learned potential (PET-OMat) chose its cut and starting positions, from which r²SCAN+rVV10 relaxed it.", "The remaining notes are on the crystal's structure and ground state.", "Without a U, the gap in r²SCAN+rVV10 of a compound with moments on an open d shell can be several times too narrow.", "r²SCAN+rVV10 can choose the wrong magnetic order, or give one to a crystal that really has none."], "caution": "Some of these results are doubtful; see the notes after them.", "values": {"surface_energy_J_per_m2": null, "ionisation_energy_eV": null, "electron_affinity_eV": null}, "structure": {"cell": {"a": 7.034, "b": 27.016, "c": 3.757}, "sites": [["Mn", "2a", 0, 0, 0], ["C", "4g", -0.0037, 0.2032, 0], ["C", "4g", 0.0423, 0.1147, 0], ["C", "4g", 0.1221, 0.162, 0], ["C", "4g", 0.3201, 0.1669, 0], ["C", "4g", 0.3371, 0.0783, 0], ["C", "4g", 0.4273, 0.1239, 0], ["N", "4g", 0.1151, 0.7653, 0], ["N", "4g", 0.1474, 0.0737, 0], ["H", "4g", 0.1103, 0.8904, 0], ["H", "4g", 0.3848, 0.2031, 0], ["H", "4g", 0.418, 0.0442, 0], ["H", "4g", 0.4191, 0.8746, 0], ["Br", "4g", 0.2604, 0.4669, 0]], "relaxed_in": "r²SCAN+rVV10", "starting_structure": "a measured one from the Crystallography Open Database", "slab": {"atoms": 108, "thickness_A": 27.0, "surface_cell": {"a": 7.03, "b": 7.51, "gamma": 90.0}}}, "ground_state": {"method": "r²SCAN+rVV10", "program": "dft", "energy_above_hull_meV_per_atom": 280, "magnetic_order": "antiferromagnetic"}, "notes_on_the_results": {"notes": ["More than 3.5 Å below the face, neighbouring atoms move 0.6 Å against each other as the slab relaxes, so it may no longer be a piece of this crystal. So its figures are unreliable, and none is given as a value.", "The remaining notes are on the crystal's structure and ground state.", "Its volume ends 5% smaller than in the measured structure from which it began. The calculation leaves out thermal and zero-point expansion."], "on_the_method": {"known_error": "None applies, since it gives no value."}}, "run_times": {"this_property": ["The learned potential PET-OMat, first guess at the structure, which DFT may not use (108 atoms): 31 s on 4 vCPUs (AMD EPYC).", "The learned potential PET-OMat, screening and relaxations of candidate slabs, 2 runs: 13 s (at most 96 atoms) and 7.9 min (at most 200 atoms, 1 face) on 16 vCPUs (AMD EPYC).", "r²SCAN+rVV10 relaxation in a fixed cell (108 atoms, 9 k-points, spin-polarised, cell with vacuum, 13 steps): 2.5 min on 16 vCPUs (AMD EPYC).", "r²SCAN+rVV10 single point, 2 runs (108 atoms, 9 k-points, spin-polarised): 24 s and 46 s (cell with vacuum) on 16 vCPUs (AMD EPYC).", "r²SCAN+rVV10 single point with band energies (108 atoms, 9 k-points, bands at 1 k-point, spin-polarised): 21 s on 16 vCPUs (AMD EPYC).", "HSE06 single point with band energies (108 atoms, 9 k-points, bands at 3 k-points, spin-polarised): 3.0 min on 32 vCPUs (AMD EPYC).", "Together these used 4.9 vCPU-hours."]}}